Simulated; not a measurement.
{"formula": "W2Ga3Al4", "space_group": "C2/m", "property": "orbital make-up of the electronic states", "method": {"name": "r²SCAN, with Löwdin's projections of the states", "program": "our DFT code", "known_error": "In our tests on 61 crystals, our DFT code and VASP agreed within 0.05 eV on a centre and 1 point on a share nine times in ten, but another choice of orbitals often changes a share by 10 to 60% of itself, and typically moves a centre by 0.1 eV, or by 0.3 for an early metal's d and 0.7 for a metal's p."}, "notes": ["Our DFT code projects the states on free atoms' orbitals, made orthogonal by Löwdin's method, and our own script averages over energy, so counts and shares are approximate.", "A shell's centre is the mean energy of the middle 80% of its filled states, over all its element's atoms, and its marks are the means around their 10% and 90% points. Its count includes its share of the bonds, so a formally empty shell has one too.", "Energies are from the Fermi level, and states are counted down to −17 eV. A shell may have gaps between its marks, so its centre is a mean and needn't be a level. Weight in a distant band can pull a mark far out, and the centre too.", "Densities of states are of both spins, and are converged to about 5%, except beside narrow peaks and in dips. Those at the Fermi level are averaged over about 0.1 eV, so beside a steep edge they take in its tail.", "The rest of the states lies in shells that aren't named, such as most elements' outer s, or in no orbital, as between the atoms. Most metals' empty p shells aren't projected on, so their neighbours' counts and shares take in part of that weight.", "These states are calculated without spin–orbit coupling, which would split W 5d."], "structure": {"cell": {"a": 9.186, "b": 3.639, "c": 8.677, "beta": 111.15}, "sites": [["W", "4i", 0.348, 0, 0.7908], ["Ga", "2a", 0, 0, 0], ["Ga", "4i", 0.3289, 0, 0.4532], ["Al", "4i", 0.0154, 0, 0.6721], ["Al", "4i", 0.3274, 0, 0.1116]], "relaxed_in": "r²SCAN", "starting_structure": "a calculated one from the Alexandria database"}, "values": {"filled_shells": {"W 5d": {"electrons_per_atom": 5.4, "centre_eV": -2.73, "lower_mark_eV": -6.0, "upper_mark_eV": -0.9}, "Ga 4s": {"electrons_per_atom": 1.0, "centre_eV": -7.16, "lower_mark_eV": -11.0, "upper_mark_eV": -2.4}, "Ga 4p": {"electrons_per_atom": 2.1, "centre_eV": -4.8, "lower_mark_eV": -9.3, "upper_mark_eV": -1.5}, "Al 3p": {"electrons_per_atom": 2.1, "centre_eV": -4.69, "lower_mark_eV": -9.7, "upper_mark_eV": -1.4}}, "states_at_the_fermi_level_per_eV_per_atom": 0.25, "mean_states_per_eV_per_atom_in_ranges_from_the_fermi_level": {"−1.5 to 0 eV": 0.29, "−0.3 to 0 eV": 0.27, "0 to 0.3 eV": 0.29, "0 to 1.5 eV": 0.44}, "shares_at_the_fermi_level_percent": {"W 5d": 41, "Ga 4p": 21, "Al 3p": 17, "Ga 4s": 7, "the rest": 14}, "states_at_the_fermi_level_per_eV_per_atom_of_its_element": {"W 5d": 0.45, "Ga 4s": 0.054, "Ga 4p": 0.15, "Al 3p": 0.091}}, "ground_state": {"method": "r²SCAN", "program": "our DFT code", "energy_above_hull_meV_per_atom": 98, "magnetic_order": "none"}, "notes_on_the_results": {"notes": ["Within 1.5 eV of the Fermi level the density of states, per eV and atom and averaged over about 0.1 eV, is highest (0.62) at +1.25 eV. Within 1.5 eV of the Fermi level it is lowest (0.22) at −0.40 eV."]}, "run_times": {"this_property": ["Our DFT code, r²SCAN single point with density of states (9 atoms, 11×11×11 k-mesh, 20×20×20 k-mesh for the density of states): 72 s on 16 vCPUs (Intel Xeon)."]}}